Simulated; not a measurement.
{"formula": "Ba3ScTe5", "space_group": "P6_3/mcm", "property": "band gap", "method": {"name": "HSE06, without phonons or spin–orbit coupling, but for the values that name the coupling", "program": "dft", "known_error": "In our tests HSE06 closed several narrow gaps, of up to 0.3 eV, and an optical one of 0.75 eV. A zero can also be false where the real crystal has a lower symmetry."}, "notes": ["The calculation keeps the crystal's symmetry, so it could miss a gap that needs orbitals or charges to order, or atoms to pair."], "values": {"band_gap_eV": 0.0, "band_gap_with_spin_orbit_eV": 0.0}, "structure": {"cell": {"a": 10.137, "c": 6.92}, "sites": [["Ba", "6g", 0.388, 0, 0.25], ["Sc", "2b", 0, 0, 0], ["Te", "4d", "1/3", "2/3", 0], ["Te", "6g", 0.7637, 0, 0.25]], "relaxed_in": "r²SCAN+rVV10", "starting_structure": "a calculated one from the Open Quantum Materials Database"}, "ground_state": {"method": "r²SCAN+rVV10", "program": "dft", "energy_above_hull_meV_per_atom": 0, "band_gap_eV": 0.0, "band_gap_with_spin_orbit_eV": 0.0, "magnetic_order": "none"}, "notes_on_the_results": {"notes": ["When HSE06 is made self-consistent with spin–orbit coupling, there is still no gap."]}, "run_times": {"this_property": ["HSE06 single point with band energies (18 atoms, 36 k-points, bands at 4 k-points): 2.8 min on 32 vCPUs (AMD EPYC).", "r²SCAN+SOC single point with band energies (18 atoms, 80 k-points, with a search for the band edges over many further k-points): 73 s on 16 vCPUs (AMD EPYC).", "HSE06+SOC single point with band energies (18 atoms, 36 k-points, bands at 2 k-points): 2.2 h on 8 vCPUs (AMD EPYC).", "r²SCAN single point (18 atoms, 36 k-points): 24 s on 4 vCPUs (AMD EPYC).", "r²SCAN single point (18 atoms, 175 k-points): 11 s on 16 vCPUs (AMD EPYC).", "r²SCAN single point with band energies (18 atoms, 96 k-points, bands at 68 k-points): 21 s on 16 vCPUs (AMD EPYC).", "Together these used 20 vCPU-hours."]}}